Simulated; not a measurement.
{"property": "formation energy and charge levels of a defect in a 2D semiconductor or insulator", "host": "monolayer WSe₂ (2H)", "formula": "WSe2", "defect": "Ni on a site of Se", "symbol": "Ni_Se", "series": ["Atoms on a site of Se, in monolayer WSe₂, with what is put in changing", "Monolayers with Ni on the site of an anion, with the host changing"], "method": "Plane-wave PAW DFT in our DFT code, on a free-standing monolayer that repeats only in its plane, with no symmetry and no vibrations. r²SCAN+rVV10 made 63 rough relaxations in a cell of 48 sites at one k-point, from different sites, remade bonds, random moves and net spins, and from the lowest neutral shapes among 120 relaxations in the learned potential PET-MAD and in another. r²SCAN+rVV10 relaxed the lowest few at each charge in the main cell of 108 sites at Γ, and HSE06, which has no dispersion here, relaxed the lowest few of those, and each charge's shape at the next. r²SCAN+rVV10 also tried HSE06's lowest. rev-vdW-DF2 relaxed only r²SCAN+rVV10's lowest, or failing that HSE06's. Each of these three functionals has its own lattice, which is held. Forces were brought under 0.025 eV/Å. The charges from −2 to +2 were tried. The screened hybrid is a single point on HSE06's structure. It is r²SCAN with a share of exact exchange that follows the sheet's calculated screening, from 6% at short range to 100% at long range. Spin–orbit coupling is only in the values that name it, which are single points with any moment along the normal. Each listed charge's lowest state in the main cell was tested by our DFT code's search for lower electronic states. A charged cell is corrected to a lone defect by our own form of the dielectric-slab correction (after Komsa and others, Phys. Rev. X 4, 031044), with r²SCAN+rVV10's static polarisabilities and the far atoms' potentials.", "lab_check_and_known_error": "This kind missed its lab check for levels, sites and ionisation energies, and passed it for the type of doping. The levels were measured by tunnelling in Mo and W dichalcogenides on substrates, while these sheets are free, and are themselves uncertain by 0.1 to 0.35 eV. With spin–orbit shifts added, HSE06's one-electron levels missed 21 measured depths by 0.30 eV on average (14% of the gap, against a mark of 10%), mostly by being shallower, and ordered 87% of clearly different pairs rightly. Its charge transition levels missed 12 by 0.29 eV (15%), the screened hybrid's by 0.27 (14%), and both ordered only 55% rightly. HSE06 had the measured type of doping in 24 of 26 cases, and the site, shape or spin in 10 of 14, some of them measured on thicker crystals, and two hosts' ionisation energies missed by 3% on average. Before doubtful measurements were set aside those were 25 of 29, 10 of 15 and, for three hosts, 6%. No formation energy was checked against a measurement. In r²SCAN+rVV10, and mostly in Mo and W dichalcogenides, a cell about twice as large moved formation energies and levels by 0.02 eV on average (under 1% of the mean energy or gap), though a shallow carrier's can move by 0.2. In that functional VASP repeated 49 formation energies to 0.02 eV on average (0.7% of their mean size), and 99 levels to under 0.01 eV (0.3% of the gap). In 59 cases from across this kind, a search with three times the starts found an HSE06 state that was over 0.1 eV lower (4% of a typical gap) at 10 of 195 charges, by up to 0.85 eV, though at none in a Mo or W dichalcogenide.", "definitions": "A defect counts as named while its guests stay near their sites and no other atom leaves its own by most of a bond. Other defects of the same atoms, such as swaps, weren't searched in full. Charge transition levels are thermodynamic, between the lowest shapes and spins found at each charge, and include the weakly screened energy of charging a sheet in vacuum. Of the band gaps, only the screened hybrid's and G₀W₀'s have that energy too, so a level just beyond another method's edge (a negative depth) can be inside a free sheet's gap. The screened hybrid's depths can be a few tenths of an eV too large, as its gap is mostly wider than G₀W₀'s and lacks spin–orbit coupling. A substrate or a dielectric would narrow the gap, and make donors and acceptors shallower. A carrier spreads over the cell if its mean weight on the outer half of the atoms is over 60% of that on all. A charge that is only such a carrier isn't counted, and a method that doesn't hold a charge has no value for its levels. A defect that is positive at mid-gap acts as a donor, and one that is negative as an acceptor, while a neutral one may still be a deep trap. There two charges are given where a level lies within 0.1 eV, and a neutral defect's spread carrier counts as given up. The screening length is 2π times the in-plane polarisability. One-electron levels are Kohn–Sham eigenvalues above that method's valence band, aligned by the far atoms with no charge correction. They're among the ten bands on either side of the last filled one, less those that spread over the cell. Without spin or spin–orbit coupling each holds two electrons. HSE06's solid reservoirs have r²SCAN+rVV10's cells, which are scaled to its own minimum unless they hold layers, chains or molecules. In a limit that is rich in one of the host's elements, the monolayer sets the other's, and no further compound is considered. A method in which the monolayer is unstable against its elements has no such limits. Heights count from the bent sheet, and nearest atoms are in Å from the defect's middle, with z along the normal. Moments are Hirshfeld's. A small v is a vacancy.", "notes": ["The functionals differ over magnetic metals, and HSE06 suits them least, so formation energies from metallic Ni are less sure, though the levels don't rest on that. In HSE06, r²SCAN+rVV10 and rev-vdW-DF2 that metal has 0.9, 0.7 and 0.6 μB, and a cohesion of 3.4, 4.8 and 4.9 eV an atom.", "At the charge +2, HSE06 didn't hold a further hole at the defect.", "In HSE06 the level to the charge -2 lies well inside the conduction band, and isn't listed.", "In the screened hybrid the charge +1 is stable over less than 0.15 eV, which is within the method's error."], "host_values": {"lattice_constants_Å": {"HSE06": [3.287], "r²SCAN+rVV10": [3.299], "rev-vdW-DF2": [3.304]}, "bonds_in_HSE06_Å": {"W–Se": [2.52]}, "band_gap_eV": {"HSE06": 2.08, "screened hybrid": 2.58, "r²SCAN+rVV10": 1.7, "rev-vdW-DF2": 1.6, "r²SCAN+rVV10 with spin–orbit coupling": 1.41, "G₀W₀ from r²SCAN, on HSE06's structure": 2.35}, "valence_band_from_the_vacuum_eV": {"HSE06": -5.47, "screened hybrid": -5.77, "r²SCAN+rVV10": -5.34, "rev-vdW-DF2": -5.31, "r²SCAN+rVV10 with spin–orbit coupling": -5.09}, "static_screening_length_in_r²SCAN+rVV10_Å": 44.1, "formation_energy_eV_per_formula_unit": {"HSE06": -1.94, "r²SCAN+rVV10": -1.62, "rev-vdW-DF2": -1.48}}, "formation_energy_when_neutral_eV": {"from fcc Ni and solid Se (P3_121)": {"HSE06": 3.21, "r²SCAN+rVV10": 3.41, "rev-vdW-DF2": 3.02}, "on the two limits": "They are lower bounds, since a guest's own compounds with the host's elements may form first, which can raise them by several eV.", "W-rich, with Ni from fcc Ni": {"HSE06": 2.24, "r²SCAN+rVV10": 2.6, "rev-vdW-DF2": 2.28}, "Se-rich, with Ni from fcc Ni": {"HSE06": 3.21, "r²SCAN+rVV10": 3.41, "rev-vdW-DF2": 3.02}}, "charge_with_the_Fermi_level_at_mid_gap": {"HSE06": "0", "screened hybrid": "0", "r²SCAN+rVV10": "0", "rev-vdW-DF2": "0"}, "charges_stable_within_the_gap": {"HSE06": [1, 0, -1], "screened hybrid": [1, 0, -1]}, "charge_transition_levels": [{"transition": "(+1/0)", "from_the_vacuum_eV": {"HSE06": -5.22, "screened hybrid": -5.64}, "above_the_valence_band_eV": {"HSE06": 0.25, "screened hybrid": 0.12}, "below_the_conduction_band_eV": {"HSE06": 1.83, "screened hybrid": 2.45}}, {"transition": "(0/-1)", "from_the_vacuum_eV": {"HSE06": -3.76, "screened hybrid": -3.72, "r²SCAN+rVV10": -3.74, "rev-vdW-DF2": -3.76, "r²SCAN+rVV10 with spin–orbit coupling": -3.74}, "above_the_valence_band_eV": {"HSE06": 1.72, "screened hybrid": 2.05, "r²SCAN+rVV10": 1.6, "rev-vdW-DF2": 1.56, "r²SCAN+rVV10 with spin–orbit coupling": 1.35}, "below_the_conduction_band_eV": {"HSE06": 0.36, "screened hybrid": 0.53, "r²SCAN+rVV10": 0.1, "rev-vdW-DF2": 0.04, "r²SCAN+rVV10 with spin–orbit coupling": 0.06}}], "agreement_of_the_methods": "HSE06, r²SCAN+rVV10 and rev-vdW-DF2 agree on the sign of the formation energy from the elements, and span 0.39 eV, or 11% of the largest. HSE06, screened hybrid, r²SCAN+rVV10 and rev-vdW-DF2 agree on its charge at mid-gap. From the vacuum, the 2 functionals' (+1/0) levels span 0.42 eV, or 20% of HSE06's gap. From the vacuum, the 4 functionals' (0/-1) levels span 0.04 eV, or 2% of HSE06's gap.", "states": [{"charge": 1, "method": "HSE06", "net_spin_μB": 1, "structure": "One Ni lies 0.19 Å outwards from a site of Se, with 3 W at 2.61 and 2.65 (×2) Å.", "largest_moments_μB": ["Ni 1.03"], "Bader_charges_e": ["Ni +0.14"], "one_electron_levels_in_the_gap_eV": {"HSE06": ["1.26 (×2): up, empty, 60% on W, 27% on Se, 13% on Ni", "1.31 (×2): down, empty, 58% on W, 26% on Se, 15% on Ni", "1.93: down, empty, 44% on Ni, 41% on W, 15% on Se"]}, "charge_correction_eV": 0.77, "nearest_atoms": ["Ni 0.00 0.00 1.78", "W 0.00 -1.80 -0.12", "W 1.60 0.94 -0.11", "W -1.59 0.94 -0.11", "Se -1.60 -2.74 1.61", "Se 1.61 -2.74 1.60", "Se 1.60 2.80 1.61", "Se -1.60 2.80 1.61", "Se 3.21 0.02 1.61", "Se -3.21 0.03 1.61", "Se 0.00 0.03 -1.82"]}, {"charge": 0, "method": "HSE06", "net_spin_μB": 0, "structure": "One Ni lies on a site of Se, with 3 W at 2.50 Å.", "Bader_charges_e": ["Ni -0.07"], "one_electron_levels_in_the_gap_eV": {"HSE06": ["1.78 (×2): empty, 54% on W, 25% on Se, 21% on Ni"], "r²SCAN+rVV10 with spin–orbit coupling": ["1.04 (×2): empty", "1.14 (×2): empty"]}, "nearest_atoms": ["Ni 0.00 0.00 1.57", "W 1.60 0.93 -0.11", "W 0.00 -1.85 -0.11", "W -1.61 0.93 -0.11", "Se 3.20 0.00 1.60", "Se 1.60 -2.77 1.60", "Se 1.59 2.78 1.60", "Se -1.61 -2.77 1.60", "Se -1.60 2.78 1.60", "Se -3.21 0.00 1.60", "Se 0.00 0.00 -1.80"], "next_states_found": [{"higher_by_eV": {"HSE06": 0.35}, "net_spin_μB": 2, "structure": "One Ni lies 0.12 Å outwards and 0.06 Å sideways from a site of Se, with 3 W at 2.59 and 2.62 (×2) Å."}]}, {"charge": -1, "method": "HSE06", "net_spin_μB": 1, "structure": "One Ni lies 0.06 Å sideways from a site of Se, with 3 W at 2.48 and 2.52 (×2) Å.", "largest_moments_μB": ["Ni 0.82", "W 0.11", "W 0.11", "W -0.10", "W -0.06"], "Bader_charges_e": ["Ni -0.05"], "one_electron_levels_in_the_gap_eV": {"HSE06": ["1.11: up, filled, 59% on W, 27% on Se, 14% on Ni", "1.96: up, empty, 65% on W, 24% on Se, 11% on Ni", "0.18 (×2): down, filled, 64% on W, 25% on Se, 12% on Ni"], "r²SCAN+rVV10 with spin–orbit coupling": ["0.11 (×2): filled", "0.21: filled", "0.93: filled", "1.31: empty", "1.38: empty"]}, "charge_correction_eV": 0.73, "nearest_atoms": ["Ni 0.00 0.00 1.55", "W 1.63 0.93 -0.08", "W 0.12 -1.88 -0.13", "W -1.58 1.04 -0.13", "Se -1.52 -2.75 1.59", "Se -3.14 0.06 1.59", "Se 1.63 2.81 1.61", "Se 3.25 0.00 1.61", "Se -1.57 2.85 1.62", "Se 1.69 -2.78 1.62", "Se 0.03 0.02 -1.77"], "next_states_found": [{"higher_by_eV": {"HSE06": 0.24}, "net_spin_μB": 3, "structure": "One Ni lies on a site of Se, with 3 W at 2.57 and 2.59 (×2) Å."}]}], "lowest_neutral_shapes_of_the_search": [{"method": "r²SCAN+rVV10, roughly, in the small cell", "above_the_lowest_eV": 0.0, "net_spin_μB": 0, "structure": "One Ni lies 0.07 Å inwards from a site of Se, with 3 W at 2.47 Å."}, {"method": "r²SCAN+rVV10, roughly, in the small cell", "above_the_lowest_eV": 0.77, "net_spin_μB": 2, "structure": "One Ni lies 0.17 Å inwards and 0.31 Å sideways from a site of Se, with 3 W at 2.41 (×2) and 2.58 Å."}], "run_times": ["r²SCAN+rVV10 single point in our DFT code (48 atoms): 18 s on 4 vCPUs (AMD EPYC).", "r²SCAN+rVV10 rough relaxations of the search, up to eight in turn, in our DFT code, 16 runs (48 atoms): 48 to 2,539 s each on 4 vCPUs (AMD EPYC, Intel Xeon).", "relaxations with a learned potential, and not DFT (48 atoms): 10 s on one shared H100.", "relaxations with the learned potential PET-MAD, and not DFT (48 atoms): 62 s on 16 vCPUs (Intel Xeon).", "r²SCAN+rVV10 single point in our DFT code, 5 runs (108 atoms): 36 to 124 s each on 16 vCPUs (AMD EPYC).", "r²SCAN+rVV10 relaxation in our DFT code, 11 runs (108 atoms): 65 to 562 s each on 16 vCPUs (AMD EPYC).", "HSE06 single point in our DFT code (108 atoms): 14 s on one H200.", "HSE06 relaxation in our DFT code, 9 runs (108 atoms): 13 to 41 s each on one H200.", "HSE06 search for a lower electronic state in our DFT code, 3 runs (108 atoms): 54 to 93 s each on one H200.", "screened hybrid single point in our DFT code (108 atoms): 24 s on one H100.", "screened hybrid single point with a search for a lower electronic state in our DFT code, 3 runs (108 atoms): 107 to 160 s each on one H200.", "rev-vdW-DF2 single point in our DFT code (108 atoms): 27 s on 16 vCPUs (AMD EPYC).", "rev-vdW-DF2 relaxation with a search for a lower electronic state in our DFT code, 4 runs (108 atoms): 48 to 310 s each on 16 vCPUs (AMD EPYC).", "r²SCAN+rVV10 search for a lower electronic state in our DFT code, 4 runs (108 atoms): 340 to 1,215 s each on 16 vCPUs (AMD EPYC, Intel Xeon).", "screened hybrid single point with a search for a lower electronic state in our DFT code (108 atoms): 44 s on one H100.", "r²SCAN+rVV10 spin–orbit single point in our DFT code (108 atoms): 14 s on one H100.", "r²SCAN+rVV10 spin–orbit single point with a search for a lower electronic state in our DFT code, 3 runs (108 atoms): 19 to 53 s each on one H200.", "HSE06 search for a lower electronic state in our DFT code (108 atoms): 61 s on one H100."]}